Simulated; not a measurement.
{"material": "amorphous SiO₂/largely crystalline HfO₂ with an oxide layer of 50% Cs and 50% Nb", "family": "dipole layers between amorphous silica and largely crystalline hafnia", "design": {"dopant": "Cs", "codopant": "Nb", "share": 50}, "added_cations_1e14_per_cm2": {"Cs": 3.63, "Nb": 3.63}, "method": "Learned potentials made this structure. NEP89 quenched the two films, and PET-MAD relaxed them, and then, with every mass set to 25 u, melted the middle of the stack at 5000 K, held it at 3200 K for 4.5 ps, cooled it to 1400 K in 9 ps and then to 100 K, and relaxed it. r²SCAN at 500 eV (PAW, Γ point, dipole correction) then relaxed it for up to 12 steps, towards 0.12 eV/Å. Atoms tagged 0 stayed where the potentials put them, and those tagged 2 moved as one body. The undoped stacks' and crystalline oxides' values were calculated beforehand in the DFT code, with the same PAW files. A threshold shift is the vacuum step of a blank, which is the same stack with a layer of HfO₂, less this stack's.", "check_against_measurements": "This method missed its check: for six elements, differences between mean shifts were 0.32 V off, where 0.25 was allowed and predicting no change gives 0.44. That supports a large change's direction, and not its size. The other quantities are unchecked. No measured shift was compared for Cs. No measured shift was compared for Nb.", "limits": "There is no silicon channel, gate metal or fixed charge, and the layer was put at the interface by hand. The potentials have no explicit long-range electrostatics. PET-MAD's energies favour large dipoles more than r²SCAN's do, so it probably exaggerates differences between layers. The slab's free faces can set its gap. The melt's height is fixed by an assumed volume for each oxide, which the added thickness mostly repeats.", "note": "This is one small glass. Its step scatters from glass to glass by 0.6 to 1.2 V, depending on the layer, so only the mean of many is a prediction. A state's shares are as the DFT code divides it among the atoms, and another division would give other shares.", "zero_of_the_shifts": "The blank only adds HfO₂ to HfO₂, which should shift nothing, yet its vacuum step lies 0.26 ± 0.05 V from that of the stack with no layer, for an unknown cause. So the zero of these shifts is unsure by about that much, and those from the blank were mostly more negative than the measured ones.", "threshold_shift_of_all_cells_V": {"mean": -1.12, "standard_error": 0.103, "cells": 126, "mean_from_the_stack_with_no_layer": -0.86}, "r2SCAN": {"vacuum_step_hafnia_less_silica_eV": 0.278, "slab_gap_eV": 3.505, "highest_filled_state_shares": {"Si": 0.0, "O": 0.96, "Hf": 0.02, "Nb": 0.01, "Cs": 0.01}, "lowest_empty_state_shares": {"Si": 0.0, "O": 0.32, "Hf": 0.06, "Nb": 0.61, "Cs": 0.01}, "threshold_shift_V": -0.899, "largest_force_left_eV_per_angstrom": 0.077, "dopants": {"Cs": {"effective_coordination_number": 6.85, "oxygen_bond_angstrom": 3.188, "share_of_its_oxygens_on_Si": 0.44, "share_of_its_oxygens_on_Hf": 0.4}, "Nb": {"effective_coordination_number": 4.82, "oxygen_bond_angstrom": 1.939, "share_of_its_oxygens_on_Si": 0.16, "share_of_its_oxygens_on_Hf": 0.63}}, "Si_O_Si_bridges": 46, "oxygens_on_one_Si": 4, "O_O_bonds": 0}, "structure_from_the_learned_potentials": {"cell_angstrom": [10.5, 10.5, 30.0], "elements": "Si O O Si Si O O O O Si O O O Si O Si O Si O O O O Si O Si Si Si Si O O Si O O O Si Si Si Si O O O O Si O O O Si O O O O O O O O Si O O O O O O O O O Si O Si O Si O Si O O O Hf O O Hf O Hf Hf Hf O O Hf Hf O Hf O O O Hf O Hf O O O O O Hf Hf O O Hf O Hf O O O O O O Hf Hf O O Hf O O O O O Hf O Hf O O O Hf O Hf O O O Hf Hf O O Hf O O O O O O O O O O O O Nb Cs Cs O O Cs Nb O Nb O Cs Nb", "tags": "01111010111010101101110001110011001101001000010100111111110111100010000121221121212121122221121111212221221111211112212212112222221221121211212111111111111111111111", "positions_angstrom": [[6.169, 8.598, 8.386], [3.094, 1.206, 11.712], [9.779, 3.07, 9.849], [9.93, 10.035, 10.76], [8.631, 5.362, 13.384], [3.147, 6.063, 6.627], [3.02, 5.294, 10.714], [7.966, 6.501, 5.884], [5.4, 8.19, 9.724], [8.164, 7.971, 11.987], [0.146, 2.998, 15.272], [3.481, 0.656, 8.047], [4.314, 5.071, 13.01], [1.668, 5.991, 7.317], [6.578, 8.254, 12.113], [1.436, 3.488, 6.018], [0.681, 0.198, 11.486], [1.887, 0.494, 12.588], [7.749, 8.847, 8.578], [4.298, 5.546, 15.432], [5.066, 1.141, 10.066], [1.62, 7.409, 11.398], [9.06, 3.06, 6.364], [9.16, 4.525, 7.008], [2.323, 1.757, 8.235], [10.073, 4.023, 11.151], [4.411, 4.924, 11.426], [1.712, 6.17, 10.345], [2.502, 4.258, 5.005], [5.231, 5.897, 5.227], [8.906, 7.925, 9.223], [8.701, 4.536, 11.919], [0.892, 1.212, 8.756], [1.892, 6.64, 8.797], [5.448, 7.555, 11.188], [0.61, 3.816, 13.97], [6.396, 6.218, 6.371], [2.623, 7.946, 12.562], [6.425, 4.864, 7.308], [9.197, 1.808, 7.397], [7.34, 4.854, 14.223], [5.918, 7.503, 7.227], [6.14, 3.351, 6.731], [2.119, 2.193, 6.682], [5.834, 2.175, 7.801], [2.927, 2.684, 9.444], [3.899, 4.96, 5.654], [4.098, 7.899, 11.951], [10.445, 3.09, 5.423], [4.702, 3.563, 5.982], [2.61, 6.945, 13.864], [2.121, 4.382, 14.254], [0.386, 5.287, 10.547], [2.302, 9.438, 13.02], [5.588, 5.94, 10.982], [3.874, 2.095, 10.649], [4.725, 3.358, 11.208], [9.118, 0.644, 9.87], [7.493, 2.953, 5.849], [1.585, 1.304, 13.877], [8.353, 7.222, 10.569], [10.182, 8.826, 9.682], [3.71, 8.716, 19.398], [9.209, 6.753, 8.215], [0.376, 6.528, 6.397], [5.028, 0.92, 8.465], [8.946, 9.411, 11.942], [9.854, 1.72, 8.88], [5.696, 10.062, 7.965], [9.309, 6.097, 6.767], [1.32, 4.409, 7.378], [3.289, 5.482, 14.164], [7.354, 10.156, 23.177], [5.557, 8.746, 21.267], [2.1, 2.421, 24.943], [5.604, 3.792, 23.468], [1.822, 4.361, 17.498], [0.409, 0.532, 19.529], [3.856, 6.376, 24.57], [2.104, 8.747, 21.404], [2.104, 3.791, 23.47], [5.435, 10.008, 19.48], [9.103, 9.043, 23.47], [5.59, 0.969, 21.091], [5.607, 5.231, 24.994], [7.183, 2.189, 20.811], [0.351, 7.309, 20.875], [7.352, 7.631, 22.986], [0.356, 6.378, 24.57], [0.351, 7.63, 22.986], [9.104, 7.672, 24.943], [3.734, 0.716, 19.298], [2.134, 10.043, 19.878], [5.606, 10.481, 24.993], [2.088, 4.73, 19.647], [7.266, 3.76, 19.403], [7.919, 6.507, 19.106], [9.095, 3.488, 21.299], [2.101, 7.671, 24.945], [8.823, 0.986, 20.682], [2.103, 9.042, 23.472], [7.356, 6.377, 24.569], [3.849, 7.63, 22.987], [6.507, 1.346, 18.768], [0.354, 1.128, 24.568], [0.354, 10.155, 23.18], [0.204, 2.008, 20.909], [0.34, 5.882, 19.325], [2.1, 1.021, 21.256], [5.76, 9.114, 17.671], [0.35, 2.379, 22.984], [5.732, 6.272, 20.799], [0.344, 3.324, 19.379], [9.117, 4.794, 19.659], [7.474, 7.51, 20.895], [9.104, 10.481, 24.994], [3.847, 2.379, 22.984], [5.43, 4.819, 19.439], [0.356, 4.907, 23.18], [2.105, 10.48, 24.994], [2.117, 3.529, 21.306], [5.601, 2.422, 24.939], [3.689, 5.977, 19.282], [3.864, 7.339, 20.854], [2.107, 5.229, 24.995], [3.854, 1.128, 24.568], [9.101, 2.422, 24.939], [3.854, 4.906, 23.18], [5.602, 7.672, 24.942], [9.104, 3.793, 23.468], [9.082, 3.591, 17.572], [7.355, 1.129, 24.566], [3.853, 10.155, 23.18], [5.524, 3.558, 21.305], [6.355, 3.681, 16.655], [5.603, 9.043, 23.469], [3.851, 2.139, 20.862], [7.35, 2.382, 22.983], [3.873, 3.479, 19.311], [7.218, 7.811, 17.651], [9.105, 5.231, 24.994], [9.102, 6.173, 21.231], [7.355, 4.908, 23.178], [8.626, 6.984, 13.15], [7.278, 6.921, 15.855], [7.427, 9.128, 19.577], [7.453, 1.447, 15.822], [1.296, 1.508, 17.301], [0.543, 8.66, 19.305], [8.964, 0.832, 17.985], [10.096, 5.12, 14.036], [2.091, 6.236, 21.141], [0.519, 3.083, 17.207], [7.125, 1.883, 12.756], [2.169, 7.344, 16.995], [5.86, 5.991, 17.705], [9.246, 8.764, 21.224], [9.966, 10.333, 15.248], [7.659, 2.155, 17.428], [0.425, 3.329, 12.382], [6.195, 5.352, 15.902], [9.017, 8.78, 17.652], [3.937, 1.679, 16.238], [9.338, 9.861, 19.206]]}, "structure_after_r2SCAN": {"cell_angstrom": [10.5, 10.5, 30.0], "elements": "Si O O Si Si O O O O Si O O O Si O Si O Si O O O O Si O Si Si Si Si O O Si O O O Si Si Si Si O O O O Si O O O Si O O O O O O O O Si O O O O O O O O O Si O Si O Si O Si O O O Hf O O Hf O Hf Hf Hf O O Hf Hf O Hf O O O Hf O Hf O O O O O Hf Hf O O Hf O Hf O O O O O O Hf Hf O O Hf O O O O O Hf O Hf O O O Hf O Hf O O O Hf Hf O O Hf O O O O O O O O O O O O Nb Cs Cs O O Cs Nb O Nb O Cs Nb", "tags": "01111010111010101101110001110011001101001000010100111111110111100010000121221121212121122221121111212221221111211112212212112222221221121211212111111111111111111111", "positions_angstrom": [[6.169, 8.598, 8.386], [3.045, 1.196, 11.672], [9.744, 3.083, 9.804], [9.89, 10.031, 10.754], [8.522, 5.358, 13.337], [3.147, 6.063, 6.627], [2.964, 5.286, 10.718], [7.966, 6.501, 5.884], [5.384, 8.172, 9.707], [8.107, 7.968, 11.973], [-0.045, 2.936, 15.19], [3.481, 0.656, 8.047], [4.208, 5.057, 13.021], [1.668, 5.991, 7.317], [6.522, 8.249, 12.1], [1.436, 3.488, 6.018], [0.634, 0.202, 11.477], [1.842, 0.498, 12.571], [7.749, 8.847, 8.578], [4.091, 5.532, 15.44], [5.053, 1.151, 10.061], [1.557, 7.429, 11.357], [9.06, 3.06, 6.364], [9.16, 4.525, 7.008], [2.323, 1.757, 8.235], [9.991, 4.04, 11.116], [4.35, 4.921, 11.442], [1.665, 6.168, 10.341], [2.502, 4.258, 5.005], [5.231, 5.897, 5.227], [8.894, 7.918, 9.23], [8.614, 4.568, 11.847], [0.892, 1.212, 8.756], [1.892, 6.64, 8.797], [5.393, 7.548, 11.18], [0.472, 3.78, 13.933], [6.396, 6.218, 6.371], [2.555, 7.951, 12.531], [6.425, 4.864, 7.308], [9.197, 1.808, 7.397], [7.212, 4.852, 14.125], [5.918, 7.503, 7.227], [6.14, 3.351, 6.731], [2.119, 2.193, 6.682], [5.834, 2.175, 7.801], [2.934, 2.7, 9.417], [3.899, 4.96, 5.654], [4.03, 7.893, 11.916], [10.445, 3.09, 5.423], [4.702, 3.563, 5.982], [2.491, 6.934, 13.808], [1.978, 4.361, 14.2], [0.334, 5.291, 10.516], [2.256, 9.444, 12.99], [5.536, 5.93, 11.002], [3.854, 2.096, 10.644], [4.683, 3.361, 11.216], [9.106, 0.638, 9.844], [7.493, 2.953, 5.849], [1.545, 1.318, 13.849], [8.309, 7.216, 10.556], [10.164, 8.819, 9.685], [3.466, 8.643, 19.319], [9.209, 6.753, 8.215], [0.376, 6.528, 6.397], [5.028, 0.92, 8.465], [8.89, 9.407, 11.916], [9.854, 1.72, 8.88], [5.696, 10.062, 7.965], [9.309, 6.097, 6.767], [1.32, 4.409, 7.378], [3.139, 5.463, 14.144], [7.11, 10.078, 23.09], [5.315, 8.671, 21.175], [1.856, 2.343, 24.856], [5.361, 3.714, 23.381], [1.585, 4.281, 17.405], [0.181, 0.476, 19.468], [3.612, 6.298, 24.484], [1.853, 8.661, 21.313], [1.86, 3.713, 23.383], [5.192, 9.93, 19.396], [8.86, 8.964, 23.383], [5.36, 0.9, 21.0], [5.363, 5.152, 24.907], [6.948, 2.115, 20.728], [0.112, 7.236, 20.792], [7.109, 7.552, 22.899], [0.112, 6.299, 24.484], [0.107, 7.551, 22.899], [8.86, 7.594, 24.857], [3.498, 0.651, 19.214], [1.898, 9.982, 19.81], [5.362, 10.403, 24.906], [1.855, 4.66, 19.564], [7.038, 3.688, 19.293], [7.695, 6.462, 19.029], [8.86, 3.42, 21.206], [1.857, 7.593, 24.859], [8.582, 0.918, 20.603], [1.859, 8.963, 23.385], [7.112, 6.299, 24.483], [3.605, 7.551, 22.9], [6.283, 1.282, 18.678], [0.11, 1.05, 24.481], [0.11, 10.077, 23.093], [-0.027, 1.95, 20.832], [0.099, 5.811, 19.239], [1.873, 0.94, 21.187], [5.519, 9.052, 17.584], [0.106, 2.301, 22.897], [5.502, 6.206, 20.717], [0.113, 3.247, 19.287], [8.876, 4.743, 19.581], [7.228, 7.449, 20.814], [8.86, 10.402, 24.907], [3.604, 2.301, 22.898], [5.195, 4.74, 19.388], [0.112, 4.828, 23.094], [1.861, 10.402, 24.907], [1.864, 3.444, 21.21], [5.358, 2.344, 24.852], [3.469, 5.906, 19.198], [3.624, 7.268, 20.774], [1.863, 5.151, 24.908], [3.611, 1.05, 24.482], [8.857, 2.344, 24.853], [3.61, 4.827, 23.093], [5.358, 7.594, 24.855], [8.86, 3.715, 23.381], [8.862, 3.535, 17.463], [7.111, 1.05, 24.48], [3.61, 10.077, 23.093], [5.289, 3.491, 21.208], [6.198, 3.606, 16.481], [5.36, 8.965, 23.382], [3.612, 2.06, 20.777], [7.106, 2.303, 22.896], [3.638, 3.405, 19.23], [7.004, 7.777, 17.576], [8.861, 5.153, 24.907], [8.862, 6.107, 21.154], [7.111, 4.83, 23.091], [8.572, 6.989, 13.134], [7.073, 6.894, 15.783], [7.186, 9.077, 19.503], [7.256, 1.322, 15.761], [1.085, 1.417, 17.203], [0.296, 8.6, 19.215], [8.78, 0.814, 17.928], [9.976, 5.094, 13.994], [1.852, 6.153, 21.04], [0.291, 2.995, 17.152], [7.018, 1.942, 12.934], [1.972, 7.326, 16.949], [5.681, 5.89, 17.629], [9.015, 8.701, 21.118], [9.851, 10.278, 15.2], [7.443, 2.085, 17.352], [0.308, 3.305, 12.337], [6.011, 5.315, 15.839], [8.776, 8.76, 17.562], [3.75, 1.638, 16.185], [9.114, 9.805, 19.141]]}, "run_times": ["melt and quench of 2 cells with the learned potential PET-MAD, 64 runs (164 atoms): 2,175 to 7,073 s each on 4 vCPUs (AMD EPYC, Intel Xeon).", "r²SCAN relaxation, 127 runs (164 atoms): 113 to 1,420 s each on 16 vCPUs (AMD EPYC, Intel Xeon).", "HSE06 single point, 4 runs (164 atoms): 481 to 994 s each on 16 vCPUs (AMD EPYC, Intel Xeon)."]}